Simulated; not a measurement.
{"formula": "HfZrCoNi", "space_group": "F-43m", "property": "plasma frequency and Fermi velocity", "method": {"name": "r²SCAN", "program": "The DFT code and BoltzTraP2 26.3.1", "known_error": "In our tests on 28 metals, its plasma frequencies missed the measured ones by 13% in the median and were mostly too high, most of all in the magnets Fe and FeSn, at 1.7 and 2.6 times the measured."}, "notes": ["BoltzTraP2 interpolated the bands from 256 irreducible k-points. The sums over the Fermi surface are at 300 K, without spin–orbit coupling. The plasma frequency is Drude's, unscreened. All electrons are taken to have one mean free path λ, which isn't calculated. Correlations that make electrons heavier are left out.", "These are the figures of the magnetic order that is given, and can change much with that order.", "The remaining notes are on the crystal's structure and ground state.", "r²SCAN puts the magnetic metals Cr, Fe and Co too low in energy beside many of their compounds, so one that has been made can seem unstable, most of all where that element is among its competing phases.", "r²SCAN can give a metal moments that are too large, or that the real one lacks, and can choose the wrong order."], "structure": {"cell": {"a": 6.367}, "sites": [["Hf", "4a", 0, 0, 0], ["Zr", "4b", 0.5, 0.5, 0.5], ["Co", "4c", 0.25, 0.25, 0.25], ["Ni", "4d", 0.75, 0.75, 0.75]], "relaxed_in": "r²SCAN", "starting_structure": "a calculated one from the Alexandria database"}, "values": {"plasma_frequency_eV": 4.33, "rms_fermi_velocity_1e5_m_per_s": 3.89, "resistivity_times_mean_free_path_1e-16_ohm_m2": 10.7, "spin_polarisation_of_current_percent": 7}, "ground_state": {"method": "r²SCAN", "program": "dft", "energy_above_hull_meV_per_atom": 100, "magnetic_order": "ferrimagnetic"}, "notes_on_the_results": {"notes": ["The mean plasma frequency is 3.17 eV for the majority spin and 2.95 eV for the minority spin, which add in squares. In these sums the two spins have 0.41 and 0.36 states per eV and atom, with root-mean-square velocities of 3.90 and 3.87 × 10⁵ m/s. With one relaxation time, the current's spin polarisation is 7%, in favour of the majority spin."]}, "run_times": {"this_property": ["r²SCAN single point with band energies, 3 runs (4 atoms, 16×16×16 k-mesh, spin-polarised): from 23 s (bands at 120 k-points) to 46 s (bands at 47 k-points) on 4 vCPUs, summing to 99 s.", "r²SCAN single point with band energies, 2 runs (4 atoms, 16×16×16 k-mesh, bands at 320 k-points, spin-polarised): 32 to 39 s each on 16 vCPUs (Intel Xeon).", "BoltzTraP2, band interpolation and Boltzmann transport, 3 runs (4 atoms): from 8 s (7 bands, 47 irreducible k-points) to 10 s (8 bands, 256 irreducible k-points) on 4 vCPUs (Intel Xeon), summing to 27 s.", "Together these used 27 vCPU-minutes."]}}